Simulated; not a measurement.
{"material": "amorphous Tm₀.₇Al₀.₃O₀.₉₁N₀.₃₉ on GaN", "family": "amorphous insulators on GaN and silicon carbide", "design": {"channel": "GaN", "host": "Tm", "guest": "Al", "share": 0.3, "nitrogen": 0.3}, "what": "one periodic stack of amorphous Tm₀.₇Al₀.₃O₀.₉₁N₀.₃₉ and GaN(0001), with two interfaces", "formula": "Al15Ga120Tm35H18N142O51", "method": "Quenched from the melt with the learned potential PET-MAD, and partly relaxed in r²SCAN (our DFT code) with the channel's inner planes held. The barriers use this stack's line-up, HSE06 edges for the channel, and dielectric-dependent PBE0 edges for the vibrating glass. The channel is two mirrored halves, whose backs are capped with hydrogen and face each other across a gap.", "check_against_measurements": {"summary": "Barriers for holes were compared with 18 photoemission values from three groups, mostly of simple oxides on GaN. A change of insulator within one group's values was 0.63 eV off, against 1.03 eV for predicting no change, but among the metal oxides alone it was hardly better than predicting no change. Barriers for electrons failed the same check (1.6 eV off, no better than no change), and oxynitrides, the interface's own dipole and the other properties are unchecked.", "properties": {"barrier for holes": {"bar": "missed, with an error in a change of 0.63 eV, where 0.5 was allowed and predicting no change gives 1.03", "least_change_taken_as_resolved": "0.65 eV"}}, "failed": {"barrier for electrons": "an error in a change of 1.63 eV, against a bar of 0.50 and 1.60 for predicting no change"}}, "known_limit": "Against 12 measured cases on GaN and SiC, ten of this method's conduction edges were within about 0.8 eV, as often high as low. MgO's was about 3 eV too low, and that of an oxide of Al and Ti 1.5 eV too high. So a change in the barrier for electrons between insulators was no better than predicting none. Where our DFT code holds a lanthanide's 4f shell in the core, it uses pslibrary's PAW files with an added f projector. That projector was set by agreement with VASP, so a repeat in VASP isn't wholly independent.", "caveats": ["The learned potential treated Tm as Lu. DFT has Tm with its 4f shell in the core, so the edges leave out any 4f levels.", "By our own rule, a cell is partly crystallised if its cations' strongest Bragg peak is over half a perfect crystal's. Glassy ones have 0.15 to 0.4 of it, and some lie between.", "The hybrid's gaps of these glasses can miss those of real films by about 2 eV either way. Silica's is 9.9 eV against a measured 8.9 (Afanas'ev and Stesmans, 2000), and MgO's barriers on GaN are 2.3 eV for holes and 0.1 for electrons, against a measured 1.2 and 2.8 (Supardan and colleagues, 2019)."], "quench_ps": 13.8, "partly_crystallised": false, "strongest_bragg_peak_of_the_cations": 0.249, "barriers_ev": {"electrons": 1.08, "holes": -0.033}, "r2scan_gap_at_one_k_point_ev": 1.702, "largest_force_left_ev_angstrom": 0.097, "structure_from_learned_potential": {"lattice_angstrom": [[9.567, 5.524, 0.0], [-9.567, 5.524, 0.0], [0.0, 0.0, 45.273]], "sites_fractional": [["Ga", 0.0061, 0.5086, 0.6211], ["Ga", 0.1593, 0.8419, 0.6219], ["Ga", 0.994, 0.0043, 0.6216], ["Ga", 0.1839, 0.339, 0.6191], ["Ga", 0.3279, 0.6706, 0.6177], ["Ga", 0.3371, 0.1967, 0.6203], ["Ga", 0.4834, 0.4934, 0.6181], ["Ga", 0.6671, 0.8336, 0.6191], ["Ga", 0.5105, 0.0018, 0.6161], ["Ga", 0.6488, 0.3207, 0.6194], ["Ga", 0.8123, 0.649, 0.623], ["Ga", 0.8361, 0.1767, 0.6181], ["N", 0.1639, 0.679, 0.606], ["N", 0.3351, 0.013, 0.6107], ["N", 0.1607, 0.1633, 0.6049], ["N", 0.3296, 0.5098, 0.6025], ["N", 0.4984, 0.8304, 0.6039], ["N", 0.5011, 0.3399, 0.6021], ["N", 0.6572, 0.6602, 0.6057], ["N", 0.8326, 0.0062, 0.6054], ["N", 0.6694, 0.1698, 0.603], ["N", 0.8286, 0.4924, 0.608], ["N", 0.9854, 0.8285, 0.6094], ["N", 0.012, 0.3425, 0.6074], ["Ga", 0.1661, 0.668, 0.5625], ["Ga", 0.3332, 0.002, 0.5633], ["Ga", 0.1655, 0.1658, 0.562], ["Ga", 0.3332, 0.5011, 0.5607], ["Ga", 0.5001, 0.8318, 0.5614], ["Ga", 0.5006, 0.334, 0.5606], ["Ga", 0.6656, 0.6653, 0.5626], ["Ga", 0.8336, 0.0009, 0.5624], ["Ga", 0.6678, 0.1679, 0.5609], ["Ga", 0.8324, 0.4989, 0.5635], ["Ga", 0.9971, 0.8323, 0.5639], ["Ga", 0.0025, 0.3352, 0.563], ["N", 0.0, 0.5, 0.5482], ["N", 0.1667, 0.8333, 0.5482], ["N", 0.0, 0.0, 0.5482], ["N", 0.1667, 0.3333, 0.5482], ["N", 0.3333, 0.6667, 0.5482], ["N", 0.3333, 0.1667, 0.5482], ["N", 0.5, 0.5, 0.5482], ["N", 0.6667, 0.8333, 0.5482], ["N", 0.5, 0.0, 0.5482], ["N", 0.6667, 0.3333, 0.5482], ["N", 0.8333, 0.6667, 0.5482], ["N", 0.8333, 0.1667, 0.5482], ["Ga", 0.0, 0.5, 0.505], ["Ga", 0.1667, 0.8333, 0.505], ["Ga", 0.0, 0.0, 0.505], ["Ga", 0.1667, 0.3333, 0.505], ["Ga", 0.3333, 0.6667, 0.505], ["Ga", 0.3333, 0.1667, 0.505], ["Ga", 0.5, 0.5, 0.505], ["Ga", 0.6667, 0.8333, 0.505], ["Ga", 0.5, 0.0, 0.505], ["Ga", 0.6667, 0.3333, 0.505], ["Ga", 0.8333, 0.6667, 0.505], ["Ga", 0.8333, 0.1667, 0.505], ["N", 0.1667, 0.6667, 0.4909], ["N", 0.3333, 1.0, 0.4909], ["N", 0.1667, 0.1667, 0.4909], ["N", 0.3333, 0.5, 0.4909], ["N", 0.5, 0.8333, 0.4909], ["N", 0.5, 0.3333, 0.4909], ["N", 0.6667, 0.6667, 0.4909], ["N", 0.8333, 1.0, 0.4909], ["N", 0.6667, 0.1667, 0.4909], ["N", 0.8333, 0.5, 0.4909], ["N", 0.0, 0.8333, 0.4909], ["N", 1.0, 0.3333, 0.4909], ["Ga", 0.1667, 0.6667, 0.4476], ["Ga", 0.3333, 1.0, 0.4476], ["Ga", 0.1667, 0.1667, 0.4476], ["Ga", 0.3333, 0.5, 0.4476], ["Ga", 0.5, 0.8333, 0.4476], ["Ga", 0.5, 0.3333, 0.4476], ["Ga", 0.6667, 0.6667, 0.4476], ["Ga", 0.8333, 1.0, 0.4476], ["Ga", 0.6667, 0.1667, 0.4476], ["Ga", 0.8333, 0.5, 0.4476], ["Ga", 0.0, 0.8333, 0.4476], ["Ga", 1.0, 0.3333, 0.4476], ["N", 0.0, 0.5, 0.4335], ["N", 0.1667, 0.8333, 0.4335], ["N", 0.0, 0.0, 0.4335], ["N", 0.1667, 0.3333, 0.4335], ["N", 0.3333, 0.6667, 0.4335], ["N", 0.3333, 0.1667, 0.4335], ["N", 0.5, 0.5, 0.4335], ["N", 0.6667, 0.8333, 0.4335], ["N", 0.5, 0.0, 0.4335], ["N", 0.6667, 0.3333, 0.4335], ["N", 0.8333, 0.6667, 0.4335], ["N", 0.8333, 0.1667, 0.4335], ["Ga", 0.0, 0.5, 0.3903], ["Ga", 0.1667, 0.8333, 0.3903], ["Ga", 0.0, 0.0, 0.3903], ["Ga", 0.1667, 0.3333, 0.3903], ["Ga", 0.3333, 0.6667, 0.3903], ["Ga", 0.3333, 0.1667, 0.3903], ["Ga", 0.5, 0.5, 0.3903], ["Ga", 0.6667, 0.8333, 0.3903], ["Ga", 0.5, 0.0, 0.3903], ["Ga", 0.6667, 0.3333, 0.3903], ["Ga", 0.8333, 0.6667, 0.3903], ["Ga", 0.8333, 0.1667, 0.3903], ["N", 0.1667, 0.6667, 0.3761], ["N", 0.3333, 1.0, 0.3761], ["N", 0.1667, 0.1667, 0.3761], ["N", 0.3333, 0.5, 0.3761], ["N", 0.5, 0.8333, 0.3761], ["N", 0.5, 0.3333, 0.3761], ["N", 0.6667, 0.6667, 0.3761], ["N", 0.8333, 1.0, 0.3761], ["N", 0.6667, 0.1667, 0.3761], ["N", 0.8333, 0.5, 0.3761], ["N", 0.0, 0.8333, 0.3761], ["N", 1.0, 0.3333, 0.3761], ["H", 0.3333, 1.0, 0.3536], ["H", 0.1667, 0.1667, 0.3536], ["H", 0.3333, 0.5, 0.3536], ["H", 0.5, 0.8333, 0.3536], ["H", 0.6667, 0.6667, 0.3536], ["H", 0.6667, 0.1667, 0.3536], ["H", 0.8333, 0.5, 0.3536], ["H", 0.0, 0.8333, 0.3536], ["H", 1.0, 0.3333, 0.3536], ["Ga", 0.002, 0.4989, 0.9989], ["Ga", 0.1659, 0.8291, 0.9983], ["Ga", 0.9977, 0.9933, 0.0038], ["Ga", 0.1676, 0.3296, 0.0023], ["Ga", 0.3323, 0.6587, 0.9963], ["Ga", 0.3298, 0.1603, 0.0037], ["Ga", 0.5024, 0.4963, 0.9995], ["Ga", 0.6671, 0.8303, 0.0004], ["Ga", 0.498, 0.9932, 0.9983], ["Ga", 0.6687, 0.3286, 0.0038], ["Ga", 0.8345, 0.6636, 0.0022], ["Ga", 0.8323, 0.1608, 0.001], ["N", 0.1699, 0.6643, 0.0133], ["N", 0.3322, 0.9944, 0.0144], ["N", 0.1639, 0.1624, 0.0157], ["N", 0.335, 0.496, 0.0139], ["N", 0.4977, 0.8256, 0.0131], ["N", 0.4995, 0.3291, 0.0151], ["N", 0.6665, 0.6632, 0.0141], ["N", 0.8316, 0.9954, 0.0152], ["N", 0.6658, 0.1597, 0.0146], ["N", 0.8351, 0.4977, 0.0149], ["N", 0.0006, 0.8285, 0.0153], ["N", 0.9998, 0.3296, 0.0139], ["Ga", 0.1679, 0.6667, 0.0564], ["Ga", 0.3333, 0.9981, 0.0574], ["Ga", 0.1664, 0.1666, 0.0587], ["Ga", 0.3342, 0.501, 0.0572], ["Ga", 0.4989, 0.8318, 0.0565], ["Ga", 0.5, 0.3336, 0.0581], ["Ga", 0.6664, 0.6664, 0.0575], ["Ga", 0.8324, 0.9993, 0.0581], ["Ga", 0.666, 0.1646, 0.0577], ["Ga", 0.8346, 0.5002, 0.058], ["Ga", 0.001, 0.8323, 0.0581], ["Ga", 0.9998, 0.3333, 0.0574], ["N", 0.0, 0.5, 0.0715], ["N", 0.1667, 0.8333, 0.0715], ["N", 0.0, 0.0, 0.0715], ["N", 0.1667, 0.3333, 0.0715], ["N", 0.3333, 0.6667, 0.0715], ["N", 0.3333, 0.1667, 0.0715], ["N", 0.5, 0.5, 0.0715], ["N", 0.6667, 0.8333, 0.0715], ["N", 0.5, 0.0, 0.0715], ["N", 0.6667, 0.3333, 0.0715], ["N", 0.8333, 0.6667, 0.0715], ["N", 0.8333, 0.1667, 0.0715], ["Ga", 0.0, 0.5, 0.1147], ["Ga", 0.1667, 0.8333, 0.1147], ["Ga", 0.0, 0.0, 0.1147], ["Ga", 0.1667, 0.3333, 0.1147], ["Ga", 0.3333, 0.6667, 0.1147], ["Ga", 0.3333, 0.1667, 0.1147], ["Ga", 0.5, 0.5, 0.1147], ["Ga", 0.6667, 0.8333, 0.1147], ["Ga", 0.5, 0.0, 0.1147], ["Ga", 0.6667, 0.3333, 0.1147], ["Ga", 0.8333, 0.6667, 0.1147], ["Ga", 0.8333, 0.1667, 0.1147], ["N", 0.1667, 0.6667, 0.1289], ["N", 0.3333, 1.0, 0.1289], ["N", 0.1667, 0.1667, 0.1289], ["N", 0.3333, 0.5, 0.1289], ["N", 0.5, 0.8333, 0.1289], ["N", 0.5, 0.3333, 0.1289], ["N", 0.6667, 0.6667, 0.1289], ["N", 0.8333, 1.0, 0.1289], ["N", 0.6667, 0.1667, 0.1289], ["N", 0.8333, 0.5, 0.1289], ["N", 0.0, 0.8333, 0.1289], ["N", 1.0, 0.3333, 0.1289], ["Ga", 0.1667, 0.6667, 0.1721], ["Ga", 0.3333, 1.0, 0.1721], ["Ga", 0.1667, 0.1667, 0.1721], ["Ga", 0.3333, 0.5, 0.1721], ["Ga", 0.5, 0.8333, 0.1721], ["Ga", 0.5, 0.3333, 0.1721], ["Ga", 0.6667, 0.6667, 0.1721], ["Ga", 0.8333, 1.0, 0.1721], ["Ga", 0.6667, 0.1667, 0.1721], ["Ga", 0.8333, 0.5, 0.1721], ["Ga", 0.0, 0.8333, 0.1721], ["Ga", 1.0, 0.3333, 0.1721], ["N", 0.0, 0.5, 0.1862], ["N", 0.1667, 0.8333, 0.1862], ["N", 0.0, 0.0, 0.1862], ["N", 0.1667, 0.3333, 0.1862], ["N", 0.3333, 0.6667, 0.1862], ["N", 0.3333, 0.1667, 0.1862], ["N", 0.5, 0.5, 0.1862], ["N", 0.6667, 0.8333, 0.1862], ["N", 0.5, 0.0, 0.1862], ["N", 0.6667, 0.3333, 0.1862], ["N", 0.8333, 0.6667, 0.1862], ["N", 0.8333, 0.1667, 0.1862], ["Ga", 0.0, 0.5, 0.2295], ["Ga", 0.1667, 0.8333, 0.2295], ["Ga", 0.0, 0.0, 0.2295], ["Ga", 0.1667, 0.3333, 0.2295], ["Ga", 0.3333, 0.6667, 0.2295], ["Ga", 0.3333, 0.1667, 0.2295], ["Ga", 0.5, 0.5, 0.2295], ["Ga", 0.6667, 0.8333, 0.2295], ["Ga", 0.5, 0.0, 0.2295], ["Ga", 0.6667, 0.3333, 0.2295], ["Ga", 0.8333, 0.6667, 0.2295], ["Ga", 0.8333, 0.1667, 0.2295], ["N", 0.1667, 0.6667, 0.2436], ["N", 0.3333, 1.0, 0.2436], ["N", 0.1667, 0.1667, 0.2436], ["N", 0.3333, 0.5, 0.2436], ["N", 0.5, 0.8333, 0.2436], ["N", 0.5, 0.3333, 0.2436], ["N", 0.6667, 0.6667, 0.2436], ["N", 0.8333, 1.0, 0.2436], ["N", 0.6667, 0.1667, 0.2436], ["N", 0.8333, 0.5, 0.2436], ["N", 0.0, 0.8333, 0.2436], ["N", 1.0, 0.3333, 0.2436], ["H", 0.3333, 1.0, 0.2661], ["H", 0.1667, 0.1667, 0.2661], ["H", 0.3333, 0.5, 0.2661], ["H", 0.5, 0.8333, 0.2661], ["H", 0.6667, 0.6667, 0.2661], ["H", 0.6667, 0.1667, 0.2661], ["H", 0.8333, 0.5, 0.2661], ["H", 0.0, 0.8333, 0.2661], ["H", 1.0, 0.3333, 0.2661], ["N", 0.9683, 0.79, 0.8454], ["Tm", 0.617, 0.3525, 0.7699], ["Al", 0.1427, 0.1443, 0.943], ["Al", 0.6615, 0.1185, 0.8042], ["O", 0.0009, 0.9938, 0.9621], ["O", 0.1645, 0.8685, 0.6649], ["O", 0.7819, 0.5308, 0.7933], ["O", 0.9012, 0.0273, 0.8537], ["Tm", 0.4278, 0.8125, 0.7442], ["Al", 0.9903, 0.816, 0.9406], ["O", 0.2724, 0.8331, 0.7696], ["O", 0.1836, 0.23, 0.8482], ["O", 0.5537, 0.8766, 0.842], ["O", 0.6917, 0.6865, 0.8299], ["Tm", 0.8848, 0.4189, 0.8138], ["Tm", 0.6578, 0.3062, 0.8731], ["N", 0.9935, 0.4899, 0.9578], ["O", 0.5733, 0.0874, 0.882], ["Tm", 0.5582, 0.5744, 0.8638], ["O", 0.4947, 0.3491, 0.8547], ["Tm", 0.5006, 0.8188, 0.9309], ["N", 0.7613, 0.2677, 0.7776], ["Tm", 0.3426, 0.2235, 0.8205], ["O", 0.1116, 0.4851, 0.8985], ["O", 0.6916, 0.8398, 0.9588], ["O", 0.8336, 0.2061, 0.6587], ["Tm", 0.8033, 0.3675, 0.6753], ["O", 0.4874, 0.0896, 0.814], ["O", 0.3136, 0.381, 0.9077], ["O", 0.7393, 0.5851, 0.6629], ["O", 0.065, 0.3008, 0.7776], ["O", 0.3732, 0.5637, 0.8426], ["O", 0.536, 0.6789, 0.9016], ["Tm", 0.8242, 0.0411, 0.6826], ["O", 0.0637, 0.4197, 0.8411], ["Tm", 0.242, 0.6081, 0.8131], ["O", 0.0222, 0.6457, 0.7307], ["Tm", 0.3157, 0.1922, 0.7423], ["Tm", 0.1653, 0.6946, 0.6909], ["O", 0.8807, 0.8578, 0.9164], ["Al", 0.4952, 0.3118, 0.9488], ["O", 0.3575, 0.8877, 0.7048], ["Tm", 0.4999, 0.8078, 0.6806], ["O", 0.5314, 0.98, 0.6557], ["Tm", 0.2212, 0.4186, 0.8696], ["O", 0.1809, 0.0556, 0.9142], ["Al", 0.0809, 0.2221, 0.743], ["N", 0.6782, 0.7157, 0.7652], ["Al", 0.1512, 0.8865, 0.8323], ["N", 0.6311, 0.9291, 0.7179], ["N", 0.0895, 0.0523, 0.7421], ["O", 0.1802, 0.3163, 0.9592], ["Al", 0.9592, 0.4225, 0.8749], ["O", 0.9771, 0.7769, 0.7785], ["O", 0.0611, 0.5592, 0.7849], ["Al", 0.8449, 0.9945, 0.9379], ["Al", 0.0522, 0.968, 0.7782], ["Al", 0.7074, 0.7108, 0.6814], ["N", 0.905, 0.1743, 0.7275], ["Tm", 0.401, 0.9197, 0.8609], ["O", 0.3428, 0.1647, 0.6979], ["Tm", 0.6728, 0.6661, 0.9317], ["O", 0.8422, 0.6717, 0.96], ["O", 0.6232, 0.9731, 0.7791], ["N", 0.8609, 0.4896, 0.8559], ["O", 0.2322, 0.7811, 0.8312], ["N", 0.8311, 0.3253, 0.9052], ["Al", 0.3419, 0.4713, 0.9431], ["Tm", 0.7972, 0.9274, 0.7464], ["Tm", 0.4534, 0.5198, 0.7537], ["N", 0.4936, 0.9862, 0.9572], ["O", 0.0088, 0.5293, 0.6627], ["Tm", 0.9969, 0.3207, 0.9343], ["O", 0.519, 0.5964, 0.6932], ["Tm", 0.3285, 0.995, 0.9342], ["O", 0.9885, 0.6877, 0.9092], ["O", 0.2561, 0.018, 0.8599], ["N", 0.7896, 0.1987, 0.8346], ["Tm", 0.6024, 0.7848, 0.8038], ["O", 0.7743, 0.3434, 0.7202], ["N", 0.15, 0.8313, 0.9568], ["O", 0.3048, 0.6496, 0.659], ["O", 0.71, 0.9892, 0.9139], ["O", 0.6022, 0.4544, 0.7309], ["N", 0.3438, 0.3604, 0.6496], ["Tm", 0.294, 0.4756, 0.688], ["Tm", 0.6579, 0.1485, 0.9306], ["Tm", 0.3935, 0.0406, 0.6721], ["N", 0.4215, 0.3413, 0.7816], ["Tm", 0.8028, 0.6472, 0.741], ["O", 0.3353, 0.8333, 0.9051], ["Al", 0.8396, 0.6975, 0.8117], ["O", 0.9138, 0.9905, 0.7915], ["N", 0.5048, 0.2349, 0.9139], ["Tm", 0.9509, 0.3819, 0.7495], ["Tm", 0.0162, 0.9744, 0.8792], ["O", 0.3002, 0.6347, 0.7176], ["N", 0.6903, 0.8382, 0.6596], ["Tm", 0.6741, 0.1289, 0.7374], ["O", 0.0052, 0.1377, 0.9177], ["Al", 0.892, 0.6472, 0.8744], ["Tm", 0.1633, 0.6605, 0.9319], ["Tm", 0.9806, 0.1777, 0.8191], ["Tm", 0.8268, 0.4882, 0.9352], ["N", 0.8492, 0.8137, 0.7094], ["Al", 0.0915, 0.7117, 0.7659], ["N", 0.5869, 0.2697, 0.6595], ["O", 0.7203, 0.5659, 0.8943], ["Tm", 0.5078, 0.3797, 0.6842], ["O", 0.3217, 0.1735, 0.9617], ["N", 0.3308, 0.628, 0.9538], ["O", 0.4026, 0.6617, 0.781], ["N", 0.5033, 0.4791, 0.957], ["N", 0.2099, 0.0144, 0.7997], ["O", 0.8355, 0.1446, 0.9596], ["Al", 0.3631, 0.0057, 0.7847], ["O", 0.4695, 0.1161, 0.7545], ["Tm", 0.7229, 0.0271, 0.8671], ["Tm", 0.0671, 0.959, 0.696], ["Tm", 0.3398, 0.2173, 0.8874], ["O", 0.0086, 0.0472, 0.6626], ["O", 0.6575, 0.3263, 0.9623], ["N", 0.2609, 0.3513, 0.7277]]}, "structure_after_r2scan": {"lattice_angstrom": [[9.567, 5.524, 0.0], [-9.567, 5.524, 0.0], [0.0, 0.0, 45.273]], "sites_fractional": [["Ga", 0.0067, 0.5081, 0.621], ["Ga", 0.1593, 0.8416, 0.6216], ["Ga", 0.9937, 0.0056, 0.6213], ["Ga", 0.1829, 0.3377, 0.6188], ["Ga", 0.3277, 0.671, 0.6174], ["Ga", 0.336, 0.1967, 0.6204], ["Ga", 0.4822, 0.4929, 0.6181], ["Ga", 0.6685, 0.8341, 0.6191], ["Ga", 0.5113, 0.0009, 0.6162], ["Ga", 0.6461, 0.3197, 0.6195], ["Ga", 0.8156, 0.651, 0.6224], ["Ga", 0.8354, 0.1801, 0.6182], ["N", 0.1635, 0.6789, 0.6056], ["N", 0.3356, 0.0124, 0.6103], ["N", 0.1603, 0.1627, 0.6043], ["N", 0.3293, 0.5098, 0.6023], ["N", 0.4989, 0.8299, 0.6036], ["N", 0.4999, 0.3401, 0.602], ["N", 0.6578, 0.6595, 0.6058], ["N", 0.8328, 0.0091, 0.6053], ["N", 0.6679, 0.1701, 0.6029], ["N", 0.8287, 0.4917, 0.6078], ["N", 0.9864, 0.8302, 0.6088], ["N", 0.0124, 0.3431, 0.6069], ["Ga", 0.1659, 0.668, 0.5625], ["Ga", 0.3333, 0.0023, 0.5638], ["Ga", 0.1656, 0.1657, 0.5619], ["Ga", 0.3333, 0.5012, 0.5608], ["Ga", 0.5001, 0.8319, 0.5615], ["Ga", 0.5005, 0.3341, 0.5607], ["Ga", 0.6654, 0.6651, 0.5628], ["Ga", 0.8337, 0.0015, 0.5626], ["Ga", 0.6675, 0.1678, 0.5611], ["Ga", 0.8324, 0.4986, 0.5638], ["Ga", 0.9971, 0.8325, 0.5639], ["Ga", 0.0027, 0.3353, 0.563], ["N", 0.0, 0.5, 0.5482], ["N", 0.1667, 0.8333, 0.5482], ["N", 0.0, 0.0, 0.5482], ["N", 0.1667, 0.3333, 0.5482], ["N", 0.3333, 0.6667, 0.5482], ["N", 0.3333, 0.1667, 0.5482], ["N", 0.5, 0.5, 0.5482], ["N", 0.6667, 0.8333, 0.5482], ["N", 0.5, 0.0, 0.5482], ["N", 0.6667, 0.3333, 0.5482], ["N", 0.8333, 0.6667, 0.5482], ["N", 0.8333, 0.1667, 0.5482], ["Ga", 0.0, 0.5, 0.505], ["Ga", 0.1667, 0.8333, 0.505], ["Ga", 0.0, 0.0, 0.505], ["Ga", 0.1667, 0.3333, 0.505], ["Ga", 0.3333, 0.6667, 0.505], ["Ga", 0.3333, 0.1667, 0.505], ["Ga", 0.5, 0.5, 0.505], ["Ga", 0.6667, 0.8333, 0.505], ["Ga", 0.5, 0.0, 0.505], ["Ga", 0.6667, 0.3333, 0.505], ["Ga", 0.8333, 0.6667, 0.505], ["Ga", 0.8333, 0.1667, 0.505], ["N", 0.1667, 0.6667, 0.4909], ["N", 0.3333, 1.0, 0.4909], ["N", 0.1667, 0.1667, 0.4909], ["N", 0.3333, 0.5, 0.4909], ["N", 0.5, 0.8333, 0.4909], ["N", 0.5, 0.3333, 0.4909], ["N", 0.6667, 0.6667, 0.4909], ["N", 0.8333, 1.0, 0.4909], ["N", 0.6667, 0.1667, 0.4909], ["N", 0.8333, 0.5, 0.4909], ["N", 0.0, 0.8333, 0.4909], ["N", 1.0, 0.3333, 0.4909], ["Ga", 0.1667, 0.6667, 0.4476], ["Ga", 0.3333, 1.0, 0.4476], ["Ga", 0.1667, 0.1667, 0.4476], ["Ga", 0.3333, 0.5, 0.4476], ["Ga", 0.5, 0.8333, 0.4476], ["Ga", 0.5, 0.3333, 0.4476], ["Ga", 0.6667, 0.6667, 0.4476], ["Ga", 0.8333, 1.0, 0.4476], ["Ga", 0.6667, 0.1667, 0.4476], ["Ga", 0.8333, 0.5, 0.4476], ["Ga", 0.0, 0.8333, 0.4476], ["Ga", 1.0, 0.3333, 0.4476], ["N", 0.0, 0.5, 0.4335], ["N", 0.1667, 0.8333, 0.4335], ["N", 0.0, 0.0, 0.4335], ["N", 0.1667, 0.3333, 0.4335], ["N", 0.3333, 0.6667, 0.4335], ["N", 0.3333, 0.1667, 0.4335], ["N", 0.5, 0.5, 0.4335], ["N", 0.6667, 0.8333, 0.4335], ["N", 0.5, 0.0, 0.4335], ["N", 0.6667, 0.3333, 0.4335], ["N", 0.8333, 0.6667, 0.4335], ["N", 0.8333, 0.1667, 0.4335], ["Ga", 0.0, 0.5, 0.3903], ["Ga", 0.1667, 0.8333, 0.3903], ["Ga", 0.0, 0.0, 0.3903], ["Ga", 0.1667, 0.3333, 0.3903], ["Ga", 0.3333, 0.6667, 0.3903], ["Ga", 0.3333, 0.1667, 0.3903], ["Ga", 0.5, 0.5, 0.3903], ["Ga", 0.6667, 0.8333, 0.3903], ["Ga", 0.5, 0.0, 0.3903], ["Ga", 0.6667, 0.3333, 0.3903], ["Ga", 0.8333, 0.6667, 0.3903], ["Ga", 0.8333, 0.1667, 0.3903], ["N", 0.1667, 0.6667, 0.3761], ["N", 0.3333, 1.0, 0.3761], ["N", 0.1667, 0.1667, 0.3761], ["N", 0.3333, 0.5, 0.3761], ["N", 0.5, 0.8333, 0.3761], ["N", 0.5, 0.3333, 0.3761], ["N", 0.6667, 0.6667, 0.3761], ["N", 0.8333, 1.0, 0.3761], ["N", 0.6667, 0.1667, 0.3761], ["N", 0.8333, 0.5, 0.3761], ["N", 0.0, 0.8333, 0.3761], ["N", 1.0, 0.3333, 0.3761], ["H", 0.3333, 1.0, 0.3536], ["H", 0.1667, 0.1667, 0.3536], ["H", 0.3333, 0.5, 0.3536], ["H", 0.5, 0.8333, 0.3536], ["H", 0.6667, 0.6667, 0.3536], ["H", 0.6667, 0.1667, 0.3536], ["H", 0.8333, 0.5, 0.3536], ["H", 0.0, 0.8333, 0.3536], ["H", 1.0, 0.3333, 0.3536], ["Ga", 0.0035, 0.5004, 0.9983], ["Ga", 0.168, 0.8318, 0.9981], ["Ga", 0.0, 0.9953, 0.0037], ["Ga", 0.17, 0.3312, 0.0023], ["Ga", 0.3348, 0.6599, 0.9963], ["Ga", 0.3328, 0.1626, 0.0035], ["Ga", 0.5048, 0.4978, 0.9996], ["Ga", 0.6697, 0.8326, 0.0003], ["Ga", 0.5004, 0.9951, 0.998], ["Ga", 0.6712, 0.3304, 0.0037], ["Ga", 0.8366, 0.6652, 0.0017], ["Ga", 0.8356, 0.1632, 0.0007], ["N", 0.1717, 0.666, 0.013], ["N", 0.3347, 0.9968, 0.0144], ["N", 0.1665, 0.1639, 0.0157], ["N", 0.3373, 0.4973, 0.0141], ["N", 0.5003, 0.8275, 0.0131], ["N", 0.5021, 0.3307, 0.0152], ["N", 0.6691, 0.6653, 0.0141], ["N", 0.8342, 0.9976, 0.0152], ["N", 0.6689, 0.1617, 0.0145], ["N", 0.8371, 0.4996, 0.0149], ["N", 0.002, 0.8301, 0.0153], ["N", 0.0025, 0.3317, 0.0139], ["Ga", 0.168, 0.6669, 0.0561], ["Ga", 0.3335, 0.9984, 0.0572], ["Ga", 0.1667, 0.1668, 0.0585], ["Ga", 0.3344, 0.5011, 0.0571], ["Ga", 0.4991, 0.832, 0.0563], ["Ga", 0.5002, 0.3338, 0.058], ["Ga", 0.6668, 0.6667, 0.0573], ["Ga", 0.8326, 0.9996, 0.058], ["Ga", 0.6662, 0.1647, 0.0574], ["Ga", 0.8349, 0.5006, 0.0577], ["Ga", 0.001, 0.8324, 0.0579], ["Ga", 0.0, 0.3337, 0.0572], ["N", 0.0, 0.5, 0.0715], ["N", 0.1667, 0.8333, 0.0715], ["N", 0.0, 0.0, 0.0715], ["N", 0.1667, 0.3333, 0.0715], ["N", 0.3333, 0.6667, 0.0715], ["N", 0.3333, 0.1667, 0.0715], ["N", 0.5, 0.5, 0.0715], ["N", 0.6667, 0.8333, 0.0715], ["N", 0.5, 0.0, 0.0715], ["N", 0.6667, 0.3333, 0.0715], ["N", 0.8333, 0.6667, 0.0715], ["N", 0.8333, 0.1667, 0.0715], ["Ga", 0.0, 0.5, 0.1147], ["Ga", 0.1667, 0.8333, 0.1147], ["Ga", 0.0, 0.0, 0.1147], ["Ga", 0.1667, 0.3333, 0.1147], ["Ga", 0.3333, 0.6667, 0.1147], ["Ga", 0.3333, 0.1667, 0.1147], ["Ga", 0.5, 0.5, 0.1147], ["Ga", 0.6667, 0.8333, 0.1147], ["Ga", 0.5, 0.0, 0.1147], ["Ga", 0.6667, 0.3333, 0.1147], ["Ga", 0.8333, 0.6667, 0.1147], ["Ga", 0.8333, 0.1667, 0.1147], ["N", 0.1667, 0.6667, 0.1289], ["N", 0.3333, 1.0, 0.1289], ["N", 0.1667, 0.1667, 0.1289], ["N", 0.3333, 0.5, 0.1289], ["N", 0.5, 0.8333, 0.1289], ["N", 0.5, 0.3333, 0.1289], ["N", 0.6667, 0.6667, 0.1289], ["N", 0.8333, 1.0, 0.1289], ["N", 0.6667, 0.1667, 0.1289], ["N", 0.8333, 0.5, 0.1289], ["N", 0.0, 0.8333, 0.1289], ["N", 1.0, 0.3333, 0.1289], ["Ga", 0.1667, 0.6667, 0.1721], ["Ga", 0.3333, 1.0, 0.1721], ["Ga", 0.1667, 0.1667, 0.1721], ["Ga", 0.3333, 0.5, 0.1721], ["Ga", 0.5, 0.8333, 0.1721], ["Ga", 0.5, 0.3333, 0.1721], ["Ga", 0.6667, 0.6667, 0.1721], ["Ga", 0.8333, 1.0, 0.1721], ["Ga", 0.6667, 0.1667, 0.1721], ["Ga", 0.8333, 0.5, 0.1721], ["Ga", 0.0, 0.8333, 0.1721], ["Ga", 1.0, 0.3333, 0.1721], ["N", 0.0, 0.5, 0.1862], ["N", 0.1667, 0.8333, 0.1862], ["N", 0.0, 0.0, 0.1862], ["N", 0.1667, 0.3333, 0.1862], ["N", 0.3333, 0.6667, 0.1862], ["N", 0.3333, 0.1667, 0.1862], ["N", 0.5, 0.5, 0.1862], ["N", 0.6667, 0.8333, 0.1862], ["N", 0.5, 0.0, 0.1862], ["N", 0.6667, 0.3333, 0.1862], ["N", 0.8333, 0.6667, 0.1862], ["N", 0.8333, 0.1667, 0.1862], ["Ga", 0.0, 0.5, 0.2295], ["Ga", 0.1667, 0.8333, 0.2295], ["Ga", 0.0, 0.0, 0.2295], ["Ga", 0.1667, 0.3333, 0.2295], ["Ga", 0.3333, 0.6667, 0.2295], ["Ga", 0.3333, 0.1667, 0.2295], ["Ga", 0.5, 0.5, 0.2295], ["Ga", 0.6667, 0.8333, 0.2295], ["Ga", 0.5, 0.0, 0.2295], ["Ga", 0.6667, 0.3333, 0.2295], ["Ga", 0.8333, 0.6667, 0.2295], ["Ga", 0.8333, 0.1667, 0.2295], ["N", 0.1667, 0.6667, 0.2436], ["N", 0.3333, 1.0, 0.2436], ["N", 0.1667, 0.1667, 0.2436], ["N", 0.3333, 0.5, 0.2436], ["N", 0.5, 0.8333, 0.2436], ["N", 0.5, 0.3333, 0.2436], ["N", 0.6667, 0.6667, 0.2436], ["N", 0.8333, 1.0, 0.2436], ["N", 0.6667, 0.1667, 0.2436], ["N", 0.8333, 0.5, 0.2436], ["N", 0.0, 0.8333, 0.2436], ["N", 1.0, 0.3333, 0.2436], ["H", 0.3333, 1.0, 0.2661], ["H", 0.1667, 0.1667, 0.2661], ["H", 0.3333, 0.5, 0.2661], ["H", 0.5, 0.8333, 0.2661], ["H", 0.6667, 0.6667, 0.2661], ["H", 0.6667, 0.1667, 0.2661], ["H", 0.8333, 0.5, 0.2661], ["H", 0.0, 0.8333, 0.2661], ["H", 1.0, 0.3333, 0.2661], ["N", 0.9748, 0.7983, 0.8453], ["Tm", 0.6207, 0.3587, 0.7683], ["Al", 0.1475, 0.1483, 0.9432], ["Al", 0.6665, 0.1259, 0.8039], ["O", 0.0048, 0.9983, 0.9623], ["O", 0.1653, 0.8673, 0.6639], ["O", 0.7854, 0.5384, 0.793], ["O", 0.9138, 0.0443, 0.8541], ["Tm", 0.4327, 0.8223, 0.744], ["Al", 0.9928, 0.818, 0.9406], ["O", 0.2745, 0.8396, 0.7695], ["O", 0.1932, 0.2443, 0.8479], ["O", 0.5619, 0.8859, 0.8418], ["O", 0.7019, 0.6979, 0.829], ["Tm", 0.8897, 0.4289, 0.8133], ["Tm", 0.6626, 0.3062, 0.8712], ["N", 0.9941, 0.491, 0.9573], ["O", 0.5756, 0.0886, 0.8833], ["Tm", 0.5693, 0.5833, 0.8628], ["O", 0.5036, 0.3594, 0.8544], ["Tm", 0.504, 0.8224, 0.93], ["N", 0.7659, 0.2737, 0.7771], ["Tm", 0.3503, 0.236, 0.82], ["O", 0.1162, 0.4944, 0.8977], ["O", 0.6959, 0.8438, 0.9591], ["O", 0.8338, 0.2196, 0.6581], ["Tm", 0.8016, 0.3858, 0.6754], ["O", 0.4905, 0.0932, 0.8148], ["O", 0.3112, 0.3845, 0.9083], ["O", 0.756, 0.5905, 0.6624], ["O", 0.0693, 0.3079, 0.7758], ["O", 0.3852, 0.5763, 0.8407], ["O", 0.5353, 0.6781, 0.9014], ["Tm", 0.8257, 0.052, 0.6817], ["O", 0.0713, 0.4285, 0.8402], ["Tm", 0.2458, 0.6166, 0.8117], ["O", 0.0308, 0.655, 0.73], ["Tm", 0.3105, 0.1878, 0.7433], ["Tm", 0.1704, 0.6969, 0.6908], ["O", 0.885, 0.8627, 0.9167], ["Al", 0.5002, 0.3161, 0.9486], ["O", 0.3564, 0.8876, 0.7048], ["Tm", 0.5049, 0.8042, 0.6807], ["O", 0.5338, 0.9784, 0.6554], ["Tm", 0.2334, 0.4349, 0.8689], ["O", 0.1885, 0.0642, 0.9143], ["Al", 0.0817, 0.228, 0.7411], ["N", 0.6767, 0.7204, 0.7636], ["Al", 0.1568, 0.8965, 0.8321], ["N", 0.6356, 0.9366, 0.7171], ["N", 0.0814, 0.0529, 0.7418], ["O", 0.1843, 0.3187, 0.9598], ["Al", 0.9648, 0.429, 0.8742], ["O", 0.9795, 0.7837, 0.7787], ["O", 0.0643, 0.5667, 0.7839], ["Al", 0.8505, 0.9986, 0.9382], ["Al", 0.0513, 0.9745, 0.7787], ["Al", 0.7128, 0.7099, 0.6803], ["N", 0.9092, 0.1868, 0.7252], ["Tm", 0.4065, 0.9263, 0.8601], ["O", 0.3348, 0.1548, 0.6983], ["Tm", 0.6772, 0.6715, 0.9313], ["O", 0.8452, 0.6736, 0.9599], ["O", 0.6249, 0.9793, 0.7787], ["N", 0.8674, 0.4986, 0.8562], ["O", 0.2378, 0.7911, 0.8301], ["N", 0.838, 0.3263, 0.9042], ["Al", 0.346, 0.4747, 0.9434], ["Tm", 0.8019, 0.9326, 0.7456], ["Tm", 0.4506, 0.5254, 0.7523], ["N", 0.4965, 0.9896, 0.9571], ["O", 0.0139, 0.531, 0.6623], ["Tm", 0.0051, 0.3248, 0.9331], ["O", 0.5198, 0.5937, 0.6895], ["Tm", 0.3328, 0.999, 0.933], ["O", 0.9952, 0.6959, 0.9092], ["O", 0.262, 0.0257, 0.8599], ["N", 0.7915, 0.2081, 0.8347], ["Tm", 0.6041, 0.7892, 0.8031], ["O", 0.7735, 0.3566, 0.7207], ["N", 0.1538, 0.8371, 0.9569], ["O", 0.3055, 0.6531, 0.6583], ["O", 0.7152, 0.9915, 0.9142], ["O", 0.5985, 0.4609, 0.7298], ["N", 0.3375, 0.3563, 0.6487], ["Tm", 0.2888, 0.4747, 0.6867], ["Tm", 0.6641, 0.1534, 0.9304], ["Tm", 0.3939, 0.0373, 0.672], ["N", 0.4242, 0.3484, 0.7804], ["Tm", 0.8018, 0.6495, 0.7408], ["O", 0.3394, 0.8362, 0.9047], ["Al", 0.8488, 0.7054, 0.812], ["O", 0.9143, 0.9971, 0.7921], ["N", 0.5146, 0.247, 0.9134], ["Tm", 0.9546, 0.3911, 0.7484], ["Tm", 0.0234, 0.9838, 0.8793], ["O", 0.3136, 0.6391, 0.717], ["N", 0.6976, 0.8403, 0.6591], ["Tm", 0.6769, 0.1361, 0.7368], ["O", 0.0094, 0.1396, 0.9179], ["Al", 0.9001, 0.6567, 0.8744], ["Tm", 0.1664, 0.6647, 0.9316], ["Tm", 0.9883, 0.1904, 0.8188], ["Tm", 0.8268, 0.4891, 0.9337], ["N", 0.8503, 0.8148, 0.7086], ["Al", 0.0942, 0.7202, 0.7656], ["N", 0.5808, 0.2716, 0.6593], ["O", 0.729, 0.5795, 0.8937], ["Tm", 0.492, 0.3704, 0.6856], ["O", 0.327, 0.1773, 0.9617], ["N", 0.3352, 0.6311, 0.9541], ["O", 0.4046, 0.6688, 0.78], ["N", 0.5075, 0.4826, 0.9573], ["N", 0.2136, 0.024, 0.799], ["O", 0.8425, 0.1492, 0.9595], ["Al", 0.366, 0.0102, 0.7855], ["O", 0.4709, 0.1197, 0.7552], ["Tm", 0.7304, 0.0355, 0.8673], ["Tm", 0.0677, 0.9604, 0.6953], ["Tm", 0.346, 0.2282, 0.8871], ["O", 0.0107, 0.0515, 0.6618], ["O", 0.6615, 0.3299, 0.9625], ["N", 0.2634, 0.3497, 0.7254]]}, "definitions": "The barrier for holes is the channel's valence edge less the insulator's, and that for electrons is the insulator's conduction edge less the channel's. By our own rule, the glass's valence edge passes over one filled level for every 20 anions, which in oxides usually puts it 0.2 to 0.7 eV under the highest, and with nitrogen can put it further. Its conduction edge passes over up to as many empty levels that are spread over fewer than ten atoms.", "run_times": ["r²SCAN and HSE06 on the channel's crystal in our DFT code (4 atoms): 11 s on 16 vCPUs (Intel Xeon).", "melt, quench and vibrations of the glass with PET-MAD, 6 runs (106 atoms): 1,789 to 2,173 s each on 4 vCPUs (AMD EPYC).", "r²SCAN relaxation of the glass in our DFT code, 6 runs (106 atoms): 152 to 330 s each on 16 vCPUs (AMD EPYC, Intel Xeon).", "levels of the glass in our DFT code, once with HSE06 and twice with dielectric-dependent PBE0, 6 runs (106 atoms): 190 to 588 s each on 16 vCPUs (AMD EPYC, Intel Xeon).", "melt and quench of the insulator on the channel with PET-MAD, 10 runs (291 atoms): 1,271 to 1,626 s each on 16 vCPUs (AMD EPYC).", "r²SCAN relaxation of the stack in our DFT code, 10 runs (381 atoms): 532 to 1,026 s each on 16 vCPUs (AMD EPYC, Intel Xeon)."]}